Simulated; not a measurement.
{"formula": "C16H16N2O4S", "space_group": "P2_1", "property": "orbital make-up of the electronic states", "method": {"name": "r²SCAN+rVV10, with Löwdin's projections of the states", "program": "our DFT code", "known_error": "In our tests on 61 crystals, our DFT code and VASP agreed within 0.05 eV on a centre and 1 point on a share nine times in ten, but another choice of orbitals often changes a share by 10 to 60% of itself, and typically moves a centre by 0.1 eV, or by 0.3 for an early metal's d and 0.7 for a metal's p."}, "notes": ["Our DFT code projects the states on free atoms' orbitals, made orthogonal by Löwdin's method, and our own script averages over energy, so counts and shares are approximate.", "A shell's centre is the mean energy of the middle 80% of its filled states, over all its element's atoms, and its marks are the means around their 10% and 90% points. Its count includes its share of the bonds, so a formally empty shell has one too.", "What a shell has below the lowest energy that is counted, as in the 2s bands of N, O and F, is left out, so its count can be short.", "Energies are from the valence-band top, and states are counted down to −12 eV. A shell may have gaps between its marks, so its centre is a mean and needn't be a level. Weight in a distant band can pull a mark far out, and the centre too.", "The shares of the highest filled and the lowest empty state are means over any states that are degenerate with them. Those within 0.3 eV can differ, since a flatter band nearby can outweigh that state.", "The rest of the states lies in shells that aren't named, such as most elements' outer s, or in no orbital, as between the atoms.", "The remaining notes are on the crystal's structure and ground state.", "In a crystal of molecules, the gap in r²SCAN+rVV10 was typically 35 to 45% narrower than by G₀W₀ in our tests."], "structure": {"cell": {"a": 5.33, "b": 7.894, "c": 17.367, "beta": 95.68}, "sites": [["C", "2a", 0.0049, 0, 0.2418], ["C", "2a", 0.0432, 0.5021, 0.4654], ["C", "2a", 0.0443, 0.325, 0.7275], ["C", "2a", 0.0951, 0.0459, 0.8718], ["C", "2a", 0.0996, 0.7425, 0.8649], ["C", "2a", 0.1022, 0.2304, 0.0902], ["C", "2a", 0.101, 0.5043, 0.5453], ["C", "2a", 0.1131, 0.5325, 0.0865], ["C", "2a", 0.15, 0.5668, 0.3302], ["C", "2a", 0.2029, 0.5795, 0.4172], ["C", "2a", 0.2027, 0.898, 0.8474], ["C", "2a", 0.21, 0.3776, 0.0654], ["C", "2a", 0.3183, 0.5849, 0.5779], ["C", "2a", 0.3325, 0.4447, 0.2969], ["C", "2a", 0.4199, 0.661, 0.45], ["C", "2a", 0.4766, 0.664, 0.5297], ["H", "2a", 0.0256, 0.9415, 0.4186], ["H", "2a", -0.0069, 0.0942, 0.2877], ["H", "2a", 0.0433, 0.0227, 0.6837], ["H", "2a", 0.1266, 0.9385, 0.5592], ["H", "2a", 0.1694, 0.1686, 0.8584], ["H", "2a", 0.1866, 0.0126, 0.2183], ["H", "2a", 0.1775, 0.1082, 0.0757], ["H", "2a", 0.2871, 0.4297, 0.2347], ["H", "2a", 0.336, 0.7797, 0.2847], ["H", "2a", 0.3226, 0.3203, 0.3236], ["H", "2a", 0.3632, 0.9012, 0.8139], ["H", "2a", 0.3686, 0.373, 0.0312], ["H", "2a", 0.3657, 0.5852, 0.6402], ["H", "2a", 0.3531, 0.2275, 0.4463], ["H", "2a", 0.4528, 0.2214, 0.5867], ["H", "2a", 0.5256, 0.4911, 0.3082], ["O", "2a", 0.1756, 0.8214, 0.0929], ["O", "2a", 0.261, 0.2743, 0.7218], ["O", "2a", 0.4153, 0.6729, 0.0251], ["O", "2a", 0.4628, 0.6186, 0.7897], ["N", "2a", 0.1631, 0.7324, 0.2927], ["N", "2a", 0.2425, 0.6861, 0.0665], ["S", "2a", 0.2506, 0.5555, 0.8318]], "relaxed_in": "r²SCAN+rVV10", "starting_structure": "a measured one from the Crystallography Open Database"}, "values": {"filled_shells": {"C 2p": {"electrons_per_atom": 2.8, "centre_eV": -4.55, "lower_mark_eV": -9.0, "upper_mark_eV": -0.8}, "H 1s": {"electrons_per_atom": 0.7, "centre_eV": -5.41, "lower_mark_eV": -9.8, "upper_mark_eV": -2.6}, "O 2p": {"electrons_per_atom": 4.6, "centre_eV": -3.23, "lower_mark_eV": -8.1, "upper_mark_eV": -0.6}, "N 2p": {"electrons_per_atom": 2.8, "centre_eV": -6.41, "lower_mark_eV": -9.6, "upper_mark_eV": -0.8}, "S 3p": {"electrons_per_atom": 2.7, "centre_eV": -4.7, "lower_mark_eV": -7.8, "upper_mark_eV": -0.7}}, "shares_within_0.3_eV_of_the_valence_band_top_percent": {"C 2p": 63, "O 2p": 21, "S 3p": 7, "N 2p": 3, "H 1s": 1, "the rest": 4}, "shares_within_0.3_eV_of_the_conduction_band_bottom_percent": {"O 2p": 41, "C 2p": 30, "N 2p": 25, "S 3p": 1, "the rest": 4}, "shares_of_the_highest_filled_state_percent": {"C 2p": 90, "O 2p": 4, "N 2p": 4, "H 1s": 1, "the rest": 1}, "shares_of_the_lowest_empty_state_percent": {"O 2p": 40, "C 2p": 31, "N 2p": 25, "the rest": 4}}, "ground_state": {"method": "r²SCAN+rVV10", "program": "our DFT code", "energy_above_hull_meV_per_atom": 293, "magnetic_order": "none"}, "run_times": {"this_property": ["Our DFT code, r²SCAN+rVV10 single point with density of states (78 atoms, 60 k-points, 308-point k-mesh for the density of states): 5.8 min on 16 vCPUs (Intel Xeon)."]}}